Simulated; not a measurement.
{"formula": "Nb2CoB2", "space_group": "P4/mbm", "property": "orbital make-up of the electronic states", "method": {"name": "r²SCAN, with Löwdin's projections of the states", "program": "our DFT code", "known_error": "In our tests on 61 crystals, our DFT code and VASP agreed within 0.05 eV on a centre and 1 point on a share nine times in ten, but another choice of orbitals often changes a share by 10 to 60% of itself, and typically moves a centre by 0.1 eV, or by 0.3 for an early metal's d and 0.7 for a metal's p."}, "notes": ["Our DFT code projects the states on free atoms' orbitals, made orthogonal by Löwdin's method, and our own script averages over energy, so counts and shares are approximate.", "A shell's centre is the mean energy of the middle 80% of its filled states, over all its element's atoms, and its marks are the means around their 10% and 90% points. Its count includes its share of the bonds, so a formally empty shell has one too.", "Energies are from the Fermi level, and states are counted down to −12 eV, or −17 for Nb 4d and B 2p. A shell may have gaps between its marks, so its centre is a mean and needn't be a level. Weight in a distant band can pull a mark far out, and the centre too.", "Densities of states are of both spins, and are converged to about 5%, except beside narrow peaks and in dips. Those at the Fermi level are averaged over about 0.1 eV, so beside a steep edge they take in its tail.", "The rest of the states lies in shells that aren't named, such as most elements' outer s, or in no orbital, as between the atoms. Most metals' empty p shells aren't projected on, so their neighbours' counts and shares take in part of that weight.", "The remaining notes are on the crystal's structure and ground state.", "r²SCAN puts the magnetic metals Cr, Fe and Co too low in energy beside many of their compounds, so one that has been made can seem unstable, most of all where that element is among its competing phases.", "r²SCAN can give a metal moments that are too large, or that the real one lacks, and can choose the wrong order."], "values": {"filled_shells": {"Nb 4d": {"electrons_per_atom": 4.2, "centre_eV": -3.41, "lower_mark_eV": -7.2, "upper_mark_eV": -1.0}, "Co 3d": {"electrons_per_atom": 7.6, "centre_eV": -3.21, "lower_mark_eV": -4.9, "upper_mark_eV": -1.6}, "B 2p": {"electrons_per_atom": 2.6, "centre_eV": -4.09, "lower_mark_eV": -7.4, "upper_mark_eV": -1.8}}, "states_at_the_fermi_level_per_eV_per_atom": 0.31, "mean_states_per_eV_per_atom_in_ranges_from_the_fermi_level": {"−1.5 to 0 eV": 0.33, "−0.3 to 0 eV": 0.3, "0 to 0.3 eV": 0.39, "0 to 1.5 eV": 0.62}, "shares_at_the_fermi_level_percent": {"Nb 4d": 66, "Co 3d": 17, "B 2p": 12, "the rest": 5}, "states_at_the_fermi_level_per_eV_per_atom_of_its_element": {"Nb 4d": 0.51, "Co 3d": 0.27, "B 2p": 0.088}}, "structure": {"cell": {"a": 5.866, "c": 3.292}, "sites": [["Nb", "4g", 0.1817, 0.6817, 0], ["Co", "2b", 0, 0, 0.5], ["B", "4h", 0.3922, 0.8922, 0.5]], "relaxed_in": "r²SCAN", "starting_structure": "a calculated one from the Alexandria database"}, "ground_state": {"method": "r²SCAN", "program": "our DFT code", "energy_above_hull_meV_per_atom": 17, "magnetic_order": "ferromagnetic"}, "notes_on_the_results": {"notes": ["Within 1.5 eV of the Fermi level the density of states, per eV and atom and averaged over about 0.1 eV, is highest (0.87) at +0.85 eV. Within 1.5 eV of the Fermi level it is lowest (0.20) at −0.45 eV."]}, "run_times": {"this_property": ["Our DFT code, r²SCAN single point with density of states (10 atoms, 396 k-points, 2,420-point k-mesh for the density of states, spin-polarised): 29 s on 16 vCPUs (AMD EPYC)."]}}